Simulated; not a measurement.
{"formula": "SrHfO3", "space_group": "I4/mcm", "property": "point defect", "of": {"defect": "Ni on Hf's site"}, "method": {"name": "r²SCAN supercell at one k-point, searched from several starting structures in PBEsol, relaxed in VASP, given its energies by single points in our DFT code, corrected for its size, and set against HSE06's band edges", "program": "VASP 6.6.1 for the supercells' structures, with our DFT code for their energies, our DFT code for the band edges and the permittivity, and pydefect 0.10.1 for the correction", "known_error": "Twenty-nine levels of Ti to Cu, nearly all in tetrahedral semiconductors, were 0.2 eV from measured ones on average, but both in gaps of over 3.5 eV were 0.8 too high; formation energies were 0.5 eV off for Schottky and Frenkel pairs, nearly all in halides, and a like calculation of neutral oxygen vacancies was 0.8 eV off. All those tests but the oxygen vacancies' had VASP's energies for the supercells, and not our DFT code's. The cells weren't relaxed again in our DFT code, which would usually change the energies only slightly. A capture's relaxation and emission peak are more sensitive to that."}, "notes": ["Charges from +4 to −4 were calculated, in a supercell of 60 atoms whose images lie 10.0 Å apart. There, at one mean-value k-point, away from Γ, VASP relaxed 42 defect structures with PBEsol, and then, with r²SCAN, the best at each charge that the defect held. A relaxation stops, often at its first step in the second functional, once it is predicted to gain under 4 meV more in the first or 8 meV in the second, and that gain is counted. One that runs out of steps may have up to 50 meV left. The size correction (after Kumagai and Oba) uses a static permittivity of 26 to 38 by axis.", "The remaining notes are on the crystal's structure and ground state.", "A real form can lie above another if it is made at high pressure or temperature. DFT can also misrank two forms, as r²SCAN puts rutile above anatase, and hcp Co above bcc.", "The gap in r²SCAN is typically 20 to 30% too narrow, by our tests.", "With spin–orbit coupling a gap in r²SCAN is usually too narrow, so it needn't be nearer the real one than the gap without."], "caution": "Some of these results are doubtful; see the notes after them.", "values": {"host_band_gap_eV": 5.72, "stable_charges": [3, 2, 0, -1, -2, -3], "further_charges_may_be_stable": true, "transition_levels": [{"charges": "+3/+2", "above_valence_band_eV": 0.68, "below_conduction_band_eV": 5.05}, {"charges": "+2/0", "above_valence_band_eV": 0.86, "below_conduction_band_eV": 4.87}, {"charges": "0/-1", "above_valence_band_eV": 2.02, "below_conduction_band_eV": 3.7}, {"charges": "-1/-2", "above_valence_band_eV": 2.18, "below_conduction_band_eV": 3.55}, {"charges": "-2/-3", "above_valence_band_eV": 5.69, "below_conduction_band_eV": 0.03}], "formation_energy_with_fermi_level_at_valence_band_top_eV": {"+3": -1.16, "+2": -0.48, "+1": 0.4, "0": 1.23, "-1": 3.26, "-2": 5.43, "-3": 11.12, "-4": 16.86}, "formation_energy_with_fermi_level_in_mid_gap_eV": -0.29, "growth_for_these_energies": {"favours_the_defect": "most", "chemical_potentials_from_elements_at_0_K_eV": {"Ni": -1.58, "Hf": -10.04}, "in_equilibrium_with": ["solid SrNiO₃ from our own calculations"]}, "unpaired_electrons": {"+3": 1, "+2": 0, "0": 0, "-1": 1, "-2": 2, "-3": 1}, "capture_of_a_carrier": {"charge_before": -1, "captures": "electron", "zero_phonon_line_eV": 3.55, "relaxation_energy_eV": 1.18, "mean_phonon_energy_meV": 74, "huang_rhys_factor": 16.0, "classical_barrier_to_nonradiative_capture_eV": 1.19, "emission_peak_if_radiative_eV": 2.37, "emission_width_at_300_K_eV": 0.74}}, "structure": {"cell": {"a": 5.742, "c": 8.295}, "sites": [["Sr", "4b", 0, 0.5, 0.25], ["Hf", "4c", 0, 0, 0], ["O", "4a", 0, 0, 0.25], ["O", "8h", 0.1958, 0.6958, 0]], "relaxed_in": "r²SCAN", "starting_structure": "a calculated one from the Materials Project"}, "ground_state": {"method": "r²SCAN", "program": "our DFT code", "energy_above_hull_meV_per_atom": 7, "magnetic_order": "none"}, "notes_on_the_results": {"notes": ["The perfect crystal gains by a distortion that a defect or a carrier set off in another calculation, so it is probably unstable at 0 K, and these numbers are for the undistorted form.", "Aligned by the mean electrostatic potential, HSE06's valence-band top lies 0.71 eV below r²SCAN's, and its conduction-band bottom 0.36 eV above r²SCAN's, whose gap is 4.66 eV with the supercell's settings. These values leave out spin–orbit coupling, which narrows the ground state's gap by 0.12 eV. Unless it is said below, a deep level stays put while those edges move, so its depth changes by that edge's shift.", "The formation energies and levels are from single points in our DFT code with r²SCAN, at the same k-point, on the structures that VASP relaxed: the perfect cell's and the defect's at charges of +3, +2, +1, 0, −1, −2, −3 and −4, and also as the trapped hole distorts it. The elements' energies are our DFT code's too, as the chemical potentials are. The structures, the spins, the orbitals that decide which states count and the relaxation that follows a capture are VASP's. So are r²SCAN's own gap and band edges above, and the energy by which the perfect crystal traps a carrier, which therefore compares only roughly with the energies here. Any other structure's energy is VASP's, plus the two codes' difference at the nearest of those charges.", "The level (+2/0) takes more than one electron at once, but there the charge +1 lies 0.02 eV higher, so near that a negative U isn't shown.", "At a charge of −2, with two unpaired electrons and 82% of the atoms' spin on one Ni, it has 6 O at 2.10 Å, where Hf had 6 O at 2.08 Å. At a charge of −3, with one unpaired electron and 87% of the atoms' spin on one Ni, it has 6 O at 2.10 to 2.32 Å, where Hf had 6 O at 2.08 Å. At a charge of −1, with one unpaired electron and 74% of the atoms' spin on one Ni, it has 6 O at 1.96 to 2.13 Å, where Hf had 6 O at 2.08 Å. At a charge of 0, it has 6 O at 1.94 to 1.97 Å, where Hf had 6 O at 2.08 Å. At a charge of +2, it has 6 O at 1.83 to 1.97 Å, where Hf had 6 O at 2.08 Å, and lies 0.3 Å off the site, and one O atom has moved 0.9 Å off its site.", "At a charge of −4 it or the atoms near it can rearrange, but the best such structure that was found misses being stable by 0.01 eV where it comes nearest: it has 2 O at 1.82 to 1.91 Å, where Hf had 6 O at 2.08 Å (of which 4 O are now 2.54 to 3.44 Å away), and lies 1.3 Å off the site, and one O atom has moved 1.0 Å off its site.", "At a charge of −1 the defect can capture an electron from the conduction-band bottom, which frees 3.55 eV. The atoms then move, by 1.9 amu^½ Å in mass-weighted distance, and give 1.18 eV to phonons, so the emission peaks at 2.37 eV. Of that relaxation, 0.47 eV is the correction for the cell's size, mostly for the ions' polarisation beyond it. The motion and its forces are only those within the cell. By the forces that set off that motion, the phonons' mean energy is 74 meV, and so the Huang–Rhys factor is 16. That makes the band 0.69 eV wide at half its height in the cold, and 0.74 eV at 300 K. The two states' parabolas cross 1.2 eV up, which is the classical barrier to capture without light. Any error in HSE06's gap passes into these energies. Stiff modes rule the phonons' mean energy, so the Huang–Rhys factor is a lower bound. This isn't the light of a transition within Ni's own d or f shells, which wasn't calculated. In our tests in GaN, this method's emission peaks were 0.15 to 0.9 eV too low.", "Where Ni has a partly filled d or f shell, its levels are less sure, since r²SCAN misplaces such a shell. That near the conduction-band bottom, and at so high a charge, (−2/−3) may not lie in the gap at all, given the error of the correction for the cell's size.", "O₂ is taken as no richer than at 1000 K and 1 bar, and all else is at 0 K. With the Fermi level less than 0.39 eV above the valence-band top, or less than 3.01 eV below the conduction-band bottom, its energy is below zero, so it would form until it had pushed the Fermi level back.", "The level (+3/+2) lies inside r²SCAN's own valence band, and would leave the gap if it moved with that edge to HSE06's. The level (−2/−3) lies inside r²SCAN's own conduction band, and would leave the gap if it moved with that edge to HSE06's. By this method, the last hole at a charge of +3 is bound hardly more deeply, if at all, than one that traps itself in the perfect crystal, which gains 0.49 eV with its self-interaction avoided. So it may belong or pass to the host, and that charge may not be stable. The charge −1 is stable by only 0.08 eV, which is within this method's error, so it may not be stable at all. Its structure at a charge of +3 isn't described here, and may differ by bonds that are broken or made. Only the nearest neighbours are listed, so longer bonds may be left out. HSE06 often makes so wide a gap too narrow, by a few tenths of an eV or, in the widest, by over 2 eV, so levels may lie further from one edge or both than is given, and one just inside the true gap may be missed. The edges' error also passes into the formation energies of charged states, and of those with a shallow or localised carrier.", "The remaining notes are on the crystal's structure and ground state.", "The crystal lies 7 meV per atom above another structure of this formula, one from the Materials Project in space group Pnma."]}, "run_times": {"this_property": ["Our DFT code, HSE06 single point with band energies (10 atoms, 75 k-points, bands at 2 k-points): 29 s on 16 vCPUs (AMD EPYC).", "Our DFT code, r²SCAN single point with band energies, 2 runs (10 atoms, 5×5×5 k-mesh): 8 s (bands at 16 k-points) and 9 s (bands at 4 k-points) on 4 vCPUs.", "Our DFT code, r²SCAN DFPT Γ-point phonons, permittivity and Born charges with their ground state (10 atoms, 75 k-points, further k-points of its own for the field's response): 50 s on 4 vCPUs (Intel Xeon 6975P-C).", "pydefect, finite-size charge corrections, 59 runs: 1 to 4 s each on 4 vCPUs, summing to 2.4 min.", "Our DFT code, r²SCAN single point, 10 runs (60 atoms, 1 k-point): from 12 s to 68 s (spin-polarised, charged cell) on 4 vCPUs (Intel Xeon), summing to 6.1 min.", "Its runs, timed or not, include those on the perfect crystal, and any on an element, but not those behind its hull of competing phases."]}}